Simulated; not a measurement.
{"formula": "Au2SeS", "space_group": "Cm", "property": "Seebeck coefficient against doping and temperature", "of": {"carriers": "electrons"}, "method": {"name": "Boltzmann equation at a constant relaxation time, on HSE06's bands with spin–orbit coupling, as our own script fitted them to its levels and r²SCAN's", "program": "The DFT code and BoltzTraP2 26.3.1", "known_error": "In our tests on 16 doped crystals with gaps under 1 eV in r²SCAN, it missed 66 measured coefficients by 20 μV/K in the median, and nine in ten by under 70."}, "notes": ["BoltzTraP2 interpolated the bands from 656 k-points that symmetry leaves distinct, and misses further points near the edges by about 1 meV.", "The undoped values hang on the gap, and the coefficient above all on the assumption that electrons and holes have the same relaxation time. At 300 K they hold only for a perfect crystal, since a real one's defects can outnumber so few carriers. At 300 K the coefficient can be tens of μV/K off, since the sums count no state over 18 kT from the Fermi level.", "Each mass is that of one parabolic band with as many electrons and the same conductivity or Seebeck coefficient. Those are of the electrons alone, and count the undoped crystal's own among them.", "The values without an axis are for grains of all orientations side by side. In so low a symmetry the axes are the conductivity's principal ones, which are found anew at each doping and temperature.", "While one sign of carrier conducts, the coefficient depends on how the relaxation time changes with energy, and not on its length. The second set of values has scattering in proportion to the density of states, which in doped crystals missed measurements by more, nearly always falling short, and sometimes had the wrong sign.", "The highest power factor is sought among the dopings of 10¹⁷ to 10²¹ per cm³ that give the coefficient the carriers' own sign, and leave the Fermi level within 0.5 eV of the gap.", "Doping only moves the Fermi level in the static crystal's bands, which is crude at 10²¹ per cm³. Phonon drag and polarons are left out, and whether the crystal can be so doped or so heated isn't calculated."], "caution": "The crystal's structure or ground state is in some doubt; see the notes after the results.", "values": {"net_doping_per_cm3": [1e+18, 1e+19, 1e+20, 1e+21], "seebeck_coefficient_microvolt_per_K": {"300 K": [-427, -238, -92, -21], "600 K": [-490, -334, -156, -43], "900 K": [-205, -347, -202, -65]}, "seebeck_coefficient_with_scattering_by_density_of_states_microvolt_per_K": {"300 K": [-362, -174, -56, -5], "600 K": [-442, -269, -107, -12], "900 K": [-287, -305, -147, -20]}, "seebeck_coefficient_by_axis_microvolt_per_K": {"best conducting": {"300 K": [-426, -236, -91, -22], "600 K": [-485, -332, -154, -44], "900 K": [-196, -343, -199, -66]}, "second": {"300 K": [-427, -237, -91, -20], "600 K": [-500, -334, -156, -41], "900 K": [-266, -357, -202, -62]}, "third": {"300 K": [-462, -268, -110, -28], "600 K": [-440, -367, -184, -54], "900 K": [68, -299, -232, -79]}}, "conductivity_over_relaxation_time_1e18_per_ohm_m_s": {"300 K": [0.11, 1.1, 10, 74], "600 K": [0.11, 1.0, 9.6, 73], "900 K": [0.45, 1.1, 9.1, 71]}, "conductivity_over_relaxation_time_by_axis_1e18_per_ohm_m_s": {"best conducting": {"300 K": [0.16, 1.6, 15, 100], "600 K": [0.16, 1.5, 14, 100], "900 K": [0.66, 1.5, 13, 99]}, "second": {"300 K": [0.15, 1.5, 14, 100], "600 K": [0.15, 1.4, 13, 100], "900 K": [0.57, 1.4, 13, 98]}, "third": {"300 K": [0.011, 0.11, 1.4, 17], "600 K": [0.015, 0.13, 1.4, 17], "900 K": [0.11, 0.18, 1.5, 17]}}, "undoped_seebeck_coefficient_microvolt_per_K": {"300 K": -338, "600 K": -196, "900 K": -146}, "undoped_seebeck_coefficient_with_scattering_by_density_of_states_microvolt_per_K": {"300 K": -571, "600 K": -343, "900 K": -260}, "undoped_seebeck_coefficient_by_axis_microvolt_per_K": {"best conducting": {"300 K": -238, "600 K": -169, "900 K": -135}, "second": {"300 K": -551, "600 K": -300, "900 K": -217}, "third": {"300 K": 262, "600 K": 189, "900 K": 137}}, "undoped_conductivity_over_relaxation_time_1e18_per_ohm_m_s": {"300 K": 5.8e-05, "600 K": 0.037, "900 K": 0.42}, "undoped_conductivity_over_relaxation_time_by_axis_1e18_per_ohm_m_s": {"best conducting": {"300 K": 9.4e-05, "600 K": 0.056, "900 K": 0.61}, "second": {"300 K": 7.1e-05, "600 K": 0.046, "900 K": 0.52}, "third": {"300 K": 9.5e-06, "600 K": 0.0084, "900 K": 0.11}}, "undoped_carriers_of_each_sign_per_cm3": {"300 K": 360000000000000.0, "600 K": 2.4e+17, "900 K": 2.9e+18}, "fermi_level_above_the_conduction_band_bottom_eV": {"300 K": [-0.06, 0.01, 0.12, 0.46], "600 K": [-0.18, -0.06, 0.09, 0.46], "900 K": [-0.23, -0.14, 0.06, 0.44]}, "conductivity_mass_in_electron_masses": {"300 K": [0.26, 0.27, 0.28, 0.38], "600 K": [0.28, 0.28, 0.29, 0.38], "900 K": [0.3, 0.3, 0.31, 0.4]}, "seebeck_mass_in_electron_masses": {"300 K": [0.6, 0.61, 0.7, 0.71], "600 K": [0.67, 0.67, 0.7, 0.72], "900 K": [0.69, 0.69, 0.7, 0.74]}, "highest_power_factor_over_relaxation_time_1e10_W_per_m_K2_s": {"300 K": 8.7, "600 K": 24, "900 K": 41}, "doping_at_that_power_factor_per_cm3": {"300 K": 7e+19, "600 K": 1e+20, "900 K": 2e+20}, "seebeck_coefficient_at_that_power_factor_microvolt_per_K": {"300 K": -114, "600 K": -138, "900 K": -144}, "gap_of_these_bands_eV": 0.55}, "structure": {"cell": {"a": 8.284, "b": 3.59, "c": 6.262, "beta": 104.91}, "sites": [["Au", "2a", 0, 0, 0], ["Au", "2a", 0.4996, 0, 0.4857], ["Se", "2a", 0.1581, 0, 0.7236], ["S", "2a", 0.8529, 0, 0.2667]], "relaxed_in": "r²SCAN+rVV10", "starting_structure": "a calculated one from the Open Quantum Materials Database"}, "ground_state": {"method": "r²SCAN+rVV10", "program": "dft", "energy_above_hull_meV_per_atom": 4, "magnetic_order": "none"}, "notes_on_the_results": {"notes": ["The bands are r²SCAN's, corrected by a fit to HSE06's own levels at 71 k-points. Near the edges the fit misses a point that is left out of it by about 4 meV, on average.", "The bands have a gap of 0.55 eV, against a gap of 0.23 eV in r²SCAN with spin–orbit coupling.", "Within 0.3 eV of their bottom, the conduction bands have minima at a point near k = (1, 0.3, 0) (2 valleys, in one spin–orbit branch) and at a point near k = (0.97, 0.29, 0.02) (2 valleys, in one spin–orbit branch, 0.06 eV higher). Here k is in the reciprocal axes of the conventional cell. Valleys with a barrier of under 15 meV between them count as one. Where the coupling parts the spins, a valley that is named for a point may lie beside it.", "The undoped crystal's own electrons and holes change the coefficient by 10 μV/K or more up to 10¹⁸ per cm³ at 600 K and up to 10¹⁹ at 900 K, and the second set's often at heavier doping and lower temperature too. Those values hang on the gap, and on giving electrons and holes the same relaxation time.", "The remaining notes are on the crystal's structure and ground state.", "In r²SCAN+rVV10, a gap as narrow as this crystal's is often half the real one, or less."]}, "run_times": {"this_property": ["r²SCAN single point, 2 runs (4 atoms): 9 s (98 k-points) and 44 s (450 k-points) on 4 vCPUs (AMD EPYC).", "r²SCAN single point with band energies, 4 runs (4 atoms, 240 k-points): from 9 s (bands at 15 k-points) to 26 s (bands at 371 k-points) on 4 vCPUs (AMD EPYC), summing to 58 s.", "r²SCAN+SOC single point with band energies, 5 runs (4 atoms, 200 k-points): from 11 s (bands at 132 k-points) to 16 s (bands at 150 k-points) on 16 vCPUs (AMD EPYC), summing to 65 s.", "r²SCAN+SOC single point with band energies, 3 runs (4 atoms, 200 k-points): from 28 s (bands at 25 k-points) to 45 s (bands at 22 k-points) on 4 vCPUs (Intel Xeon), summing to 1.9 min.", "Gaussian-process model of a hybrid's correction to the bands, 3 runs: 1 s each on 4 vCPUs (AMD EPYC), summing to 3 s.", "HSE06+SOC single point with band energies, 2 runs (4 atoms, 72 k-points, light settings): 44 s (bands at 20 k-points) and 71 s (bands at 26 k-points) on 16 vCPUs.", "BoltzTraP2, band interpolation and Boltzmann transport (4 atoms, 6 bands, 656 irreducible k-points): 12 s on 4 vCPUs (AMD EPYC).", "BoltzTraP2, band interpolation and search for valleys (4 atoms, 6 bands, 656 irreducible k-points): 9 s on 4 vCPUs (AMD EPYC).", "Together these used 65 vCPU-minutes."]}}